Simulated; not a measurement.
{"formula": "Y2MgCu16", "space_group": "R3m", "property": "Bader charges", "method": {"name": "r²SCAN, with Bader's analysis of the density", "program": "our DFT code", "known_error": "In our tests on over 100 crystals, our DFT code's and VASP's mean charges of an element differed by 0.01 e in the median, and by about 0.3 e at most, in perchlorates, where our DFT code's match a calculation with all the electrons."}, "notes": ["Sites are numbered by element in the order of the structure's list, and are given only where an element's atoms differ by 0.05 e or more.", "A Bader charge is not an oxidation state: in a salt it's usually smaller, and in an alloy it also counts how the atoms share the space.", "Our own script averages the atoms' charges, and gives any maximum of the density on a bond between two like atoms of a non-metal or metalloid to those atoms.", "Electrons between the atoms, as in an electride, count as an atom's unless the density has a maximum there."], "structure": {"cell": {"a": 8.503, "c": 12.481}, "sites": [["Y", "3a", 0, 0, 0], ["Y", "3a", 0, 0, 0.3058], ["Mg", "3a", 0, 0, 0.5664], ["Cu", "3a", 0, 0, 0.7657], ["Cu", "9b", 0.1652, 0.8348, 0.1468], ["Cu", "9b", 0.1662, 0.8338, 0.8368], ["Cu", "9b", 0.1686, 0.8314, 0.4923], ["Cu", "18c", -0.0001, 0.2995, 0.6599]], "relaxed_in": "r²SCAN", "starting_structure": "a calculated one from the Alexandria database"}, "values": {"mean_charges_e": {"Y": 1.76, "Mg": 1.56, "Cu": -0.32}, "charges_of_unlike_sites_e": {"Cu1": -0.26, "Cu2": -0.41, "Cu3": -0.28, "Cu4": -0.33, "Cu5": -0.29}, "mean_basin_volumes_Å3": {"Y": 15.1, "Mg": 5.6, "Cu": 14.0}}, "ground_state": {"method": "r²SCAN", "program": "our DFT code", "energy_above_hull_meV_per_atom": 18, "magnetic_order": "none"}, "run_times": {"this_property": ["Our DFT code, r²SCAN single point with Bader charges (19 atoms, 400 k-points): 27 s on 16 vCPUs (AMD EPYC)."]}}